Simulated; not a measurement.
{"material": "amorphous Al₂O₃", "defect": "S in place of O", "method": "These results are calculated by density functional theory, in the hybrid HSE06 unless a key names another functional. The film is modelled by 6 periodic cells, with no surface, which were chosen from 8 for a low energy and a wide gap. First the learned potential PET-MAD-S 1.6 quenched them from the melt at about 60 K/ps, with springs to keep hot anions from pairing. r²SCAN then aged each by keeping whichever of over 100 local disturbances lowered it, and r²SCAN+rVV10 relaxed it to zero stress. Plain r²SCAN then relaxed its atoms once more. Each site is a random O atom of a cell. The film only relaxes about the defect, and isn't melted or annealed with it, so an impurity that was there during growth may be bonded otherwise. Our plane-wave PAW DFT code relaxed each charge at fixed volume and spin, first in r²SCAN (500 eV) from distorted starts and from the neighbouring charges' structures, and then in HSE06 (450 eV) from the best of those, at the k-point (¼, ¼, ¼), with Γ too for the band edges. Spin–orbit coupling and zero-point motion are left out. Charged cells have Kumagai and Oba's correction, and vertical levels that of Gake et al., both in our own code, with the film's dielectric constants from perturbation theory in r²SCAN, at Γ in one to three of its cells.", "known_error": "In our tests, mostly on vacancies, H and main-group guests in oxides and nitrides, a site's thermodynamic level in HSE06 moved by 0.05 eV in VASP at the same structures (root mean square), by 0.2 in a cell four times as large, and by 0.2 with 60% more starts, which moved a mean of six sites by 0.1. Most hardly moved, and a few by 1 eV or more. Those starts moved HSE06's vertical levels by 0.4 eV, and formation energies in both HSE06 and r²SCAN by 0.2, apart from two sites in Si₃N₄. Where we compared them, HSE06's gaps of such cells lay from about 1.5 eV under measured ones (SiO₂ and AlN) to about 1 over (Nb₂O₅), so whether a level near an edge is in a real film's gap isn't settled.", "check_against_measurements": "In HSE06, eleven vertical levels in amorphous oxides were 0.9 eV from measured absorption, photoemission and detrapping energies (root mean square), which misses our bar of 0.6, though an absorption also has the attraction that these leave out. The error in a change was 1.2 eV, against 2.1 for predicting none. HSE06's thermodynamic levels in two silicate glasses failed against redox potentials in melts: under 80% of pairs were in order, and changes were worse than predicting none. A melt compensates each charge and these cells don't, and the errors follow the defect's charge, by about 1 eV for each unit.", "definitions": "A level is the Fermi level at which two relaxed charges are equal in energy, whatever barrier lies between them. A vertical level keeps the atoms of its first charge, and has no attraction between electron and hole. Each method's edges are its own highest filled and lowest empty levels of the same cell with nothing added. They can be tail states, and they and the film's own traps can lie on the miscoordinated atoms that a fast quench leaves. U is the level at which a charge gains an electron less that at which it loses one. It is given only at sites where every carrier is on or beside the defect, so its mean needn't be the difference of the mean levels. A carrier counts as spread if under about half of it lies in a sphere of 15 atoms' volume. So small a cell can't hold a shallow, hydrogen-like state. A state with no unpaired electron is spin-restricted. Each method has its own state of each charge, which is the lowest that it found, except that one with a spread carrier has to be 0.7 eV lower to count, and one with a carrier trapped elsewhere 0.5 eV. Charges that weren't tried can be lower, as the film itself can trap further carriers. A bond is any contact within 0.45 Å of the covalent radii's sum that no third atom bridges at over 80°. Formation energies have the Fermi level at the method's own valence edge, and exchange atoms with orthorhombic S₈ and O₂ molecules. They leave out what the glass itself gained, where undoing the defect shows a gain. An atom's spin or share is that in its Voronoi cell.", "charges_tried": ["+2", "+1", "0", "−1"], "site": "1 of 6", "place_angstrom": [4.09, 6.06, 2.31], "bonds_of_the_O_that_was_there_in_r2scan": "Al at 1.77, Al at 1.94, Al at 1.95 Å", "the_host_cells_atoms_by_number_of_bonds_in_r2scan": {"Al": {"4": 16, "5": 25, "6": 3}, "O": {"3": 57, "4": 9}}, "structure_before_relaxing_made_from_the_r2scan_host": {"lattice_angstrom": [[10.449, 0.259, -0.019], [0.262, 10.756, 0.165], [-0.018, 0.166, 10.526]], "positions_angstrom": {"Al1": [6.58, 10.98, 6.12], "Al2": [1.52, 3.31, 2.31], "Al3": [10.37, 10.93, 10.51], "Al4": [8.77, 9.14, 6.63], "Al5": [0.96, 8.06, 4.69], "Al6": [7.98, 6.15, 5.68], "Al7": [7.41, 5.79, 0.95], "Al8": [1.61, 1.05, 4.25], "Al9": [8.69, 9.91, 3.99], "Al10": [6.87, 8.11, 9.58], "Al11": [3.22, 6.97, 6.41], "Al12": [0.59, 3.12, 9.96], "Al13": [7.49, 10.69, 8.89], "Al14": [1.97, 8.17, 0.34], "Al15": [7.81, 3.78, 6.49], "Al16": [9.69, 1.61, 2.25], "Al17": [3.84, 7.44, 8.91], "Al18": [6.01, 8.2, 6.85], "Al19": [8.77, 5.45, 8.91], "Al20": [4.64, 2.1, 4.0], "Al21": [2.36, 0.94, 8.54], "Al22": [9.95, 7.95, 9.27], "Al23": [9.3, 7.01, 3.03], "Al24": [0.28, 5.63, 0.72], "Al25": [6.92, 1.86, 1.5], "Al26": [3.53, 3.02, 10.41], "Al27": [8.29, 2.46, 8.82], "Al28": [2.07, 0.73, 1.0], "Al29": [0.48, 2.52, 6.94], "Al30": [1.43, 8.69, 7.69], "Al31": [2.34, 6.33, 3.1], "Al32": [4.79, 7.46, 1.51], "Al33": [3.37, 9.71, 3.6], "Al34": [5.03, 2.28, 7.23], "Al35": [3.55, 10.23, 6.75], "Al36": [7.92, 4.07, 3.42], "Al37": [2.69, 4.0, 5.0], "Al38": [4.94, 5.2, 5.42], "Al39": [5.03, 4.35, 2.28], "Al40": [3.0, 4.25, 7.91], "Al41": [9.11, 1.53, 5.36], "Al42": [6.05, 3.78, 9.64], "Al43": [5.94, 10.16, 3.1], "Al44": [8.3, 9.64, 1.15], "O45": [1.94, 4.58, 3.37], "O46": [7.37, 9.26, 7.85], "O47": [2.87, 2.28, 4.47], "O48": [5.61, 1.81, 5.51], "O49": [8.24, 3.07, 4.85], "O50": [7.26, 5.09, 9.97], "O51": [0.45, 1.38, 5.6], "O52": [5.01, 6.96, 5.99], "O53": [10.07, 8.86, 7.75], "O54": [2.48, 8.13, 3.67], "O55": [6.75, 4.95, 2.36], "O56": [8.8, 0.74, 9.12], "O57": [8.7, 5.3, 7.07], "O58": [3.09, 5.77, 5.11], "O59": [8.58, 5.74, 4.06], "O60": [0.42, 1.44, 0.49], "O61": [3.13, 1.2, 10.1], "O62": [4.38, 0.35, 3.52], "O63": [6.9, 3.4, 7.97], "O64": [2.2, 10.81, 2.81], "O65": [1.96, 10.34, 7.85], "O66": [0.55, 2.14, 3.14], "O67": [9.4, 3.76, 9.33], "O68": [7.03, 10.84, 1.94], "O69": [7.63, 7.79, 6.01], "O70": [8.44, 10.92, 6.26], "O71": [6.68, 4.94, 5.61], "O72": [0.93, 1.95, 8.52], "O73": [2.21, 3.86, 9.5], "O74": [0.57, 3.97, 1.0], "O75": [9.1, 6.2, 1.45], "O76": [1.55, 7.63, 6.25], "O77": [3.39, 8.48, 7.52], "O78": [3.28, 6.01, 8.01], "O79": [5.64, 2.51, 2.51], "O80": [9.16, 0.23, 1.28], "O81": [1.66, 3.81, 6.61], "O82": [7.11, 9.7, 10.31], "O83": [8.29, 7.22, 9.16], "O84": [4.59, 4.06, 4.02], "O85": [6.38, 7.2, 0.72], "O86": [1.51, 6.75, 1.33], "O87": [4.86, 3.98, 0.5], "O88": [5.26, 9.76, 6.36], "O89": [4.51, 3.19, 8.81], "O90": [9.11, 2.58, 7.05], "O91": [0.46, 6.75, 3.66], "O92": [5.56, 7.6, 8.55], "O93": [9.7, 9.16, 10.57], "O94": [8.35, 2.8, 2.16], "O95": [4.81, 8.87, 2.59], "O96": [3.57, 1.15, 7.28], "O97": [8.56, 8.64, 2.68], "O98": [4.19, 3.9, 6.51], "O99": [6.98, 2.36, 10.28], "O100": [3.71, 7.99, 10.61], "O101": [1.62, 10.07, 10.91], "O102": [6.21, 0.95, 7.76], "O103": [2.65, 10.26, 5.2], "O104": [9.19, 0.72, 3.74], "O105": [2.79, 2.45, 1.48], "O106": [7.01, 10.05, 4.48], "O107": [9.82, 9.03, 5.05], "O108": [10.35, 6.18, 9.54], "O109": [1.44, 7.9, 9.27], "S110": [4.09, 6.06, 2.31]}}, "gap_in_hse06_ev": 5.67, "gap_in_r2scan_ev": 4.57, "levels": [{"charges": "+2/+1", "above_valence_edge_in_hse06_ev": 1.79, "below_conduction_edge_in_hse06_ev": 3.89, "above_valence_edge_in_r2scan_ev": 0.72}, {"charges": "+1/0", "above_valence_edge_in_hse06_ev": 1.29, "below_conduction_edge_in_hse06_ev": 4.38, "above_valence_edge_in_r2scan_ev": 0.55}, {"charges": "0/−1", "above_valence_edge_in_hse06_ev": 5.99, "below_conduction_edge_in_hse06_ev": -0.32, "above_valence_edge_in_r2scan_ev": 5.1, "notes_on_hse06": ["Here it lies above the conduction edge, so charge −1 is at best metastable.", "Here a carrier lies mainly on the film's atoms beyond the defect's first neighbours at charge −1, in a trap that the film has anyway or that the defect made."]}, {"charges": "+2/0", "above_valence_edge_in_hse06_ev": 1.54, "below_conduction_edge_in_hse06_ev": 4.13, "above_valence_edge_in_r2scan_ev": 0.64}], "vertical_levels": [{"from_charge": "+2", "to_charge": "+1", "above_valence_edge_in_hse06_ev": 4.92, "below_conduction_edge_in_hse06_ev": 0.75}, {"from_charge": "+1", "to_charge": "0", "above_valence_edge_in_hse06_ev": 2.48, "below_conduction_edge_in_hse06_ev": 3.19}, {"from_charge": "0", "to_charge": "+1", "above_valence_edge_in_hse06_ev": 0.1, "below_conduction_edge_in_hse06_ev": 5.57}], "u_by_charge_in_hse06_ev": {"+1": -0.5}, "states_in_hse06": [{"charge": "+2", "unpaired_electrons": 0, "carriers": "on or beside the defect", "lowest_of_the_charges_tried_at_fermi_levels": "below 1.54 eV", "formation_energy_in_r2scan_ev": 2.47, "correction_included_in_hse06_ev": 1.07, "bonds_of_the_added_S": "O at 1.69, Al at 2.30, Al at 2.31 Å", "new_bonds_between_anions": ["O84–S110 at 1.69 Å"], "unpaired_electrons_tried_in_either_method": [0, 2], "starts": {"HSE06": 1, "r²SCAN": 15}, "largest_force_ev_per_angstrom": 0.035, "relaxed_positions_of_atoms_that_moved_over_0.15_angstrom": {"Al5": [0.87, 8.17, 4.8], "Al7": [7.52, 5.82, 0.78], "Al20": [4.65, 1.84, 4.02], "Al25": [7.13, 1.69, 1.47], "Al31": [1.95, 6.35, 3.32], "Al32": [4.95, 7.64, 1.38], "Al36": [8.07, 4.07, 3.34], "Al37": [2.53, 4.02, 5.13], "Al39": [5.43, 3.99, 2.05], "Al42": [6.15, 3.67, 9.53], "O45": [1.72, 4.55, 3.53], "O47": [2.98, 2.4, 4.37], "O54": [2.35, 8.14, 3.74], "O55": [6.95, 4.83, 2.12], "O79": [5.76, 2.41, 2.69], "O80": [9.01, 0.33, 1.2], "O84": [4.8, 4.92, 3.54], "O87": [5.0, 3.71, 0.4], "O91": [0.3, 6.82, 3.83], "O98": [4.14, 3.92, 6.3], "S110": [3.97, 5.8, 2.36]}}, {"charge": "+1", "unpaired_electrons": 1, "carriers": "on or beside the defect", "formation_energy_in_r2scan_ev": 3.19, "correction_included_in_hse06_ev": 0.34, "bonds_of_the_added_S": "Al at 2.24, Al at 2.32, Al at 2.36 Å", "atoms_with_most_spin": [{"atom": "S110", "spin": 0.78}], "unpaired_electrons_tried_in_either_method": [1], "starts": {"HSE06": 1, "r²SCAN": 12}, "largest_force_ev_per_angstrom": 0.049, "relaxed_positions_of_atoms_that_moved_over_0.15_angstrom": {"Al5": [0.91, 8.19, 4.76], "Al10": [6.94, 8.17, 9.43], "Al25": [7.08, 1.74, 1.47], "Al31": [2.02, 6.36, 3.29], "Al32": [4.95, 7.81, 1.29], "Al39": [5.29, 3.98, 2.22], "O45": [1.75, 4.57, 3.48], "O79": [5.78, 2.31, 2.57], "O85": [6.48, 7.28, 0.65], "O87": [4.98, 3.75, 0.48], "O91": [0.35, 6.84, 3.77], "S110": [4.02, 5.97, 2.17]}}, {"charge": "0", "unpaired_electrons": 0, "lowest_of_the_charges_tried_at_fermi_levels": "above 1.54 eV", "formation_energy_in_r2scan_ev": 3.74, "bonds_of_the_added_S": "Al at 2.14, Al at 2.26, Al at 2.28 Å", "unpaired_electrons_tried_in_either_method": [0], "starts": {"HSE06": 1, "r²SCAN": 10}, "largest_force_ev_per_angstrom": 0.017, "relaxed_positions_of_atoms_that_moved_over_0.15_angstrom": {"Al10": [6.94, 8.17, 9.46], "Al31": [2.07, 6.41, 3.1], "Al32": [4.92, 7.78, 1.31], "Al39": [5.22, 4.08, 2.28], "O45": [1.81, 4.61, 3.45], "O55": [6.86, 4.83, 2.28], "O79": [5.74, 2.36, 2.57], "O85": [6.48, 7.29, 0.64], "O87": [4.96, 3.8, 0.52], "O95": [4.75, 9.1, 2.46], "O100": [3.71, 8.12, 10.51], "S110": [4.23, 6.13, 2.48]}}, {"charge": "−1", "unpaired_electrons": 1, "carriers": "some trapped elsewhere in the film", "formation_energy_in_r2scan_ev": 8.84, "correction_included_in_hse06_ev": 0.12, "bonds_of_the_added_S": "Al at 2.16, Al at 2.26, Al at 2.27 Å", "atoms_with_most_spin": [{"atom": "Al14", "spin": 0.38, "from_the_added_atom_angstrom": 3.5, "bonds": "O at 1.79, O at 1.87, O at 1.89, O at 1.90 Å"}], "other_minima": [{"uncorrected_energy_over_this_in_hse06_ev": 0.21, "unpaired_electrons": 1}], "unpaired_electrons_tried_in_either_method": [1], "starts": {"HSE06": 3, "r²SCAN": 9}, "largest_force_ev_per_angstrom": 0.024, "relaxed_positions_of_atoms_that_moved_over_0.15_angstrom": {"Al14": [2.05, 8.33, 0.41], "Al21": [2.27, 0.69, 8.72], "Al25": [7.07, 1.77, 1.49], "Al31": [2.0, 6.41, 3.06], "Al32": [4.84, 7.75, 1.31], "Al33": [3.29, 9.65, 3.48], "Al34": [4.9, 2.18, 7.23], "Al37": [2.55, 3.97, 5.07], "Al39": [5.23, 4.05, 2.27], "O45": [1.75, 4.62, 3.5], "O54": [2.41, 8.08, 3.81], "O58": [3.11, 5.63, 5.22], "O79": [5.81, 2.35, 2.6], "O86": [1.32, 6.86, 1.35], "O87": [5.04, 3.69, 0.51], "O91": [0.33, 6.8, 3.74], "O96": [3.49, 1.04, 7.4], "O99": [7.12, 2.28, 10.26], "O100": [3.8, 8.2, 10.4], "O101": [1.63, 10.3, 10.51], "S110": [3.96, 5.92, 2.05]}}]}